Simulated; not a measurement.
{"guest": "Cu", "face": "RuAl(110)", "about": "Cu in place of Al, from the face inwards. That bears on whether it gathers at the face of a growing film of RuAl, or is buried in it. The face was cut from the crystal with a = 2.99 Å, with Al and Ru outermost. In r²SCAN+rVV10 a thinner clean slab has a lower magnetic state, which isn't used.", "method": "Plane-wave PAW DFT in VASP 6.6.1, with its usual datasets at 450 eV. rev-vdW-DF2 made the structures, from the proposals of the learned potential PET-MAD. RPBE, BEEF-vdW and r²SCAN+rVV10 are single points on those, with all lengths scaled to each one's own lattice. The face is an ideal one, in a small cell with no other defect, and energies are electronic unless they say otherwise. The slab is Al36Ru36, 10.6 Å thick with its lowest 24 atoms held, in a cell of 0.76 nm² by 24.1 Å. Its k-mesh is 3×3 for structures and 4×4 shifted for energies, which are extrapolated from a Gaussian smearing of 0.2 eV, and have a dipole correction. The slab's runs have no spin, and each state was tested for a magnet from one start in rev-vdW-DF2. Against rev-vdW-DF2's, lengths are +1.0% in RPBE, +0.6% in BEEF-vdW, -0.4% in r²SCAN+rVV10. The guest is counted from solid Cu, and the atom that it replaces from solid Al, which needn't be in equilibrium with this compound.", "search": "One Al atom was replaced in each of 3 of its planes. At each site, PET-MAD relaxed 32 starts up to 1.5 Å off the site, and DFT the lowest one or two that stayed within 2.4 Å of it and left the other atoms on theirs. Any structure in which whole planes of the film had slid was set aside, even if lower, since these values are for the unfaulted film. The guest may be lower between the atoms, on top of the face, or where a neighbour has filled the site, none of which is sought here, and nor is any barrier.", "known_errors": ["Our check against measurements, mostly quoted ones, had only lone atoms in pure metals, with no halogen and only two on a lattice site. It added the interstitials' zero-point energies. For the deepest H's energy against the enthalpy of solution in the bulk, in 14 cases (H), rev-vdW-DF2 was off by a mean 0.11 eV (24% of their mean size), and by 21% in the changes between them, which met our mark. The first figure is 42% in RPBE, 52% in BEEF-vdW and 23% in r²SCAN+rVV10. For the face's state against the deepest, beside the enthalpy of segregation, in 15 cases (C, S, Si and H), rev-vdW-DF2 was off by a mean 0.29 eV (23% of their mean size), and by 56% in the changes between them, which missed our mark. The first figure is 25% in RPBE, 25% in BEEF-vdW and 30% in r²SCAN+rVV10. Those on a lattice site were off by 0.70 eV (50%) and 0.75 eV (79%), against measurements that we had marked beforehand as weak.", "In random samples, the differences between a case's states and tops moved by a mean 0.01 eV (1% of their mean size) and at most 0.10 eV, in 174 cases, with two more k-points each way in rev-vdW-DF2. Lone atoms' formation energies then moved by a mean 0.01 eV (1% of their mean size) and at most 0.14 eV, in 171 cases. The Bader charges' grid wasn't tested.", "Our DFT code, a second code with its own datasets, differed on the energies between states and tops by a mean 0.02 eV (1% of their mean size) and at most 0.14 eV, in 122 cases, and in r²SCAN+rVV10 by a mean 0.02 eV (1% of their mean size) and at most 0.15 eV, in 122 cases. It didn't repeat the formation energies.", "On lattice sites, a larger slab moved those differences in rev-vdW-DF2 by a mean 0.11 eV (13% of their mean size) and at most 0.53 eV, in 18 cases, and the formation energies by a mean 0.09 eV (5% of their mean size) and at most 0.59 eV, in 20 cases.", "Between the atoms, a larger slab moved those differences in rev-vdW-DF2 by a mean 0.08 eV (4% of their mean size) and at most 0.37 eV, in 9 cases, and the formation energies by a mean 0.05 eV (4% of their mean size) and at most 0.20 eV, in 9 cases.", "With three times the starts, on the same potential, 1 of 119 states and 1 of 15 tops were new or over 0.05 eV lower."], "sites": [{"site_under_the_outermost_atoms_Å": 0.0, "the_guest_lies": "in the site", "formation_energy_eV": {"rev-vdW-DF2": 1.99, "RPBE": 1.91, "BEEF-vdW": 1.92, "r²SCAN+rVV10": 2.21, "range": "0.30 eV, 15% of their mean size", "signs": "agree"}, "energy_over_that_at_4.2_Å_eV": {"rev-vdW-DF2": -0.19, "RPBE": -0.26, "BEEF-vdW": -0.31, "r²SCAN+rVV10": -0.14, "range": "0.17 eV, 76% of their mean size", "signs": "agree"}, "in_rev-vdW-DF2": {"move_off_the_site_Å": 0.04, "height_over_the_clean_face's_outermost_atoms_Å": 0.04, "nearest_neighbours_Å": {"Ru": [2.58, 2.58, 2.59, 2.59, 2.59, 2.59], "Al": [2.95, 2.95, 3.05, 3.05]}, "bader_charge_e": -0.02, "largest_move_of_a_film_atom_Å": 0.06, "it_and_its_neighbours_Å": "Cu 0.00 0.00 0.04; Ru 2.50 -0.66 -0.07; Ru -2.50 0.66 -0.07; Ru 1.52 2.10 -0.07; Ru 0.50 -1.41 -2.08; Ru -0.50 1.41 -2.08; Ru -1.52 -2.09 -0.07; Al -0.99 2.78 0.03; Al 0.99 -2.78 0.03; Al 1.99 0.70 -2.16; Al -2.00 -0.71 -2.16"}}, {"site_under_the_outermost_atoms_Å": 2.1, "the_guest_lies": "in the site", "formation_energy_eV": {"rev-vdW-DF2": 2.18, "RPBE": 2.19, "BEEF-vdW": 2.26, "r²SCAN+rVV10": 2.39, "range": "0.21 eV, 9% of their mean size", "signs": "agree"}, "energy_over_that_at_4.2_Å_eV": {"rev-vdW-DF2": 0.0, "RPBE": 0.02, "BEEF-vdW": 0.02, "r²SCAN+rVV10": 0.04, "range": "0.04 eV, of values near zero", "signs": "too near zero to tell"}, "in_rev-vdW-DF2": {"move_off_the_site_Å": 0.01, "height_over_the_clean_face's_outermost_atoms_Å": -2.11, "nearest_neighbours_Å": {"Ru": [2.56, 2.56, 2.58, 2.58, 2.58, 2.58, 2.58, 2.58], "Al": [2.96, 2.96, 2.98, 2.98, 3.02, 3.02]}, "bader_charge_e": 0.05, "largest_move_of_a_film_atom_Å": 0.06, "it_and_its_neighbours_Å": "Cu 0.00 0.00 -2.11; Ru -0.51 1.45 -0.07; Ru 0.51 -1.45 -0.07; Ru 0.50 -1.40 -4.22; Ru 1.47 2.11 -2.10; Ru -1.47 -2.11 -2.10; Ru -0.49 1.40 -4.22; Ru 2.48 -0.72 -2.11; Ru -2.48 0.72 -2.11; Al 1.97 0.69 0.00; Al -1.97 -0.69 0.00; Al -2.00 -0.71 -4.21; Al 2.00 0.71 -4.20; Al -1.01 2.84 -2.14; Al 1.01 -2.84 -2.14"}}, {"site_under_the_outermost_atoms_Å": 4.2, "the_guest_lies": "in the site", "formation_energy_eV": {"rev-vdW-DF2": 2.18, "RPBE": 2.17, "BEEF-vdW": 2.23, "r²SCAN+rVV10": 2.34, "range": "0.17 eV, 8% of their mean size", "signs": "agree"}, "in_rev-vdW-DF2": {"move_off_the_site_Å": 0.01, "height_over_the_clean_face's_outermost_atoms_Å": -4.23, "nearest_neighbours_Å": {"Ru": [2.57, 2.57, 2.57, 2.57, 2.57, 2.57, 2.57, 2.57], "Al": [2.98, 2.98, 3.0, 3.0, 3.0, 3.0]}, "bader_charge_e": 0.04, "largest_move_of_a_film_atom_Å": 0.02, "it_and_its_neighbours_Å": "Cu 0.00 0.00 -4.23; Ru 0.50 -1.40 -6.32; Ru -0.50 1.40 -6.32; Ru -1.48 -2.10 -4.22; Ru 1.48 2.10 -4.22; Ru 2.47 -0.70 -4.22; Ru -2.47 0.70 -4.22; Ru -0.50 1.41 -2.13; Ru 0.50 -1.41 -2.13; Al -1.99 -0.70 -2.12; Al 1.99 0.70 -2.12; Al -2.00 -0.71 -6.35; Al 2.00 0.71 -6.35; Al 1.00 -2.83 -4.22; Al -1.00 2.83 -4.22"}}], "run_times": ["rev-vdW-DF2 single points on a crystal at several volumes in VASP, 3 runs (1 to 2 atoms): 364 to 406 s each on 16 vCPUs (AMD EPYC).", "RPBE single points on a crystal at several volumes in VASP, 3 runs (1 to 2 atoms): 19 to 29 s each on 16 vCPUs (AMD EPYC).", "BEEF-vdW single points on a crystal at several volumes in VASP, 3 runs (1 to 2 atoms): 333 to 378 s each on 16 vCPUs (AMD EPYC).", "r²SCAN+rVV10 single points on a crystal at several volumes in VASP, 3 runs (1 to 2 atoms): 81 to 100 s each on 16 vCPUs (AMD EPYC).", "a search with the learned potential PET-MAD, 4 runs (72 atoms): 43 to 50 s each on 16 vCPUs (AMD EPYC).", "rev-vdW-DF2 relaxation of a slab in VASP, with the learned potential PET-MAD choosing the steps, 5 runs (72 atoms): 670 to 1,183 s each on 16 vCPUs (AMD EPYC, Intel Xeon).", "rev-vdW-DF2 single point on a slab in VASP, with Bader's charges by critic2, 4 runs (72 atoms): 677 to 1,189 s each on 16 vCPUs (AMD EPYC, Intel Xeon).", "RPBE, BEEF-vdW and r²SCAN+rVV10 single points on a slab in VASP, 4 runs (72 atoms): 2,377 to 4,280 s each on 16 vCPUs (AMD EPYC, Intel Xeon).", "rev-vdW-DF2 test for spin in VASP, 4 runs (72 atoms): 2,169 to 3,200 s each on 16 vCPUs (AMD EPYC, Intel Xeon)."]}